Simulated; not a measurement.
{"formula": "Cs3PaTe8", "space_group": "I-42m", "property": "band gap", "method": {"name": "HSE06, without phonons or spin–orbit coupling, but for the values that name the coupling", "program": "dft", "known_error": "In our three tests on gaps that end in an empty f level, HSE06 without spin–orbit coupling lay 0 to 1.1 eV above the measured optical gap."}, "notes": ["The change that spin–orbit coupling makes to the gap is from HSE06 made self-consistent with it.", "Coordinates of k are in the reciprocal axes of the conventional cell.", "The remaining notes are on the crystal's structure and ground state.", "Few compounds of Pa have been made, so a missing competing phase is likelier than usual."], "values": {"band_gap_eV": 1.56, "gap_type": "indirect", "valence_top_at": "zone-boundary point k = (0.5, 0.5, 0)", "conduction_bottom_at": "Γ", "least_direct_gap_eV": 1.62, "least_direct_gap_at": "zone-boundary point k = (0.5, 0.5, 0)", "band_gap_with_spin_orbit_eV": 1.47, "gap_type_with_spin_orbit": "indirect, but nearly direct", "least_direct_gap_with_spin_orbit_eV": 1.5}, "structure": {"cell": {"a": 9.763, "c": 11.075}, "sites": [["Cs", "2a", 0, 0, 0], ["Cs", "4d", 0, 0.5, 0.25], ["Pa", "2b", 0, 0, 0.5], ["Te", "8i", 0.1377, 0.1377, 0.2852], ["Te", "8i", 0.2254, 0.2254, 0.5089]], "relaxed_in": "r²SCAN+rVV10", "starting_structure": "a calculated one from the Alexandria database"}, "ground_state": {"method": "r²SCAN+rVV10", "program": "dft", "energy_above_hull_meV_per_atom": 24, "band_gap_eV": 1.02, "band_gap_with_spin_orbit_eV": 0.85, "magnetic_order": "none"}, "run_times": {"this_property": ["HSE06 single point with band energies, 2 runs (12 atoms): 60 s (2×2×2 k-mesh, bands at 1 k-point) and 3.8 min (3×3×3 k-mesh, bands at 4 k-points) on 16 vCPUs (Intel Xeon).", "HSE06+SOC single point with band energies (12 atoms, 2×2×2 k-mesh, bands at 1 k-point): 5.0 min on 32 vCPUs (Intel Xeon).", "Together these used 3.9 vCPU-hours."]}}